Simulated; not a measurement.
{"formula": "Zr6AgAs2", "space_group": "P-62m", "property": "relaxed structure and formation energy", "method": {"name": "r²SCAN", "program": "dft", "known_error": "On compounds other than oxides and halides in our tests, it missed measured formation enthalpies by 0.06 eV per atom and volumes by 1.6% on average. Its competing phases and elements may have used any of our builds. Put on one zero, their energies agreed within 0.13 meV per atom in nine of ten, but about one magnetic run in fifty ended in another state."}, "notes": ["The hull is built from a list of measured and predicted phases of these elements, in the same method. Most of those were relaxed by a learned potential and then loosely by DFT, which in a few left the potential's cell as it was.", "In our tests the cohesive energies of 22 transition metals missed by 0.4 eV per atom on average, and a compound carries its elements' errors in proportion.", "The states at the Fermi level are averaged over about 0.1 eV.", "A label such as Zr1 counts that element's sites, in the structure's order.", "The formation energy is relative to ω-Zr (lower in r²SCAN than its usual form), fcc Ag and black As (not its usual form).", "Our list of phases has no other structure of this formula, so none was compared."], "values": {"formation_energy_eV_per_atom": -0.638, "energy_above_hull_meV_per_atom": 109, "cohesive_energy_eV_per_atom": 5.39, "band_gap_eV": 0.0, "states_at_fermi_level_per_eV_per_atom": 0.73, "unenhanced_sommerfeld_coefficient_mJ_per_K2_per_mol_of_atoms": 1.72, "density_g_per_cm3": 7.25, "volume_Å3_per_atom": 20.5, "magnetic_order": "none", "dimensions_of_bonding": 3, "is_polar": false, "nearest_neighbours_Å": {"Zr–Ag": 2.73, "Zr–As": 2.81}, "neighbours": {"Zr1": "4 As at 2.94 Å, 8 Zr (2 at 3.07, 4 at 3.32 and 2 at 3.75 Å) and 1 Ag at 3.12 Å", "Zr2": "2 Ag at 2.73 Å, 2 As at 2.81 Å and 10 Zr at 3.07 to 3.75 Å", "Ag": "9 Zr (6 at 2.73 and 3 at 3.12 Å)", "As": "9 Zr (3 at 2.81 and 6 at 2.94 Å)"}, "shortest_distances_of_other_pairs_Å": {"Ag–Ag": 3.75}, "lowest_mixture_of_other_formulas": [{"formula": "Zr3As", "space_group": "P4_2/n", "share_of_atoms": 0.533, "formation_energy_eV_per_atom": -0.834, "structure_is_from": "the Materials Project"}, {"formula": "Zr7As4", "space_group": "C2/m", "share_of_atoms": 0.244, "formation_energy_eV_per_atom": -1.126, "structure_is_from": "the Materials Project"}, {"formula": "ZrAg", "space_group": "P4/nmm", "share_of_atoms": 0.222, "formation_energy_eV_per_atom": -0.123, "structure_is_from": "the Materials Project"}], "energy_above_that_mixture_meV_per_atom": 109}, "structure": {"cell": {"a": 7.535, "c": 3.752}, "sites": [["Zr", "3f", 0.414, 0, 0], ["Zr", "3g", 0.7369, 0, 0.5], ["Ag", "1a", 0, 0, 0], ["As", "2d", "1/3", "2/3", 0.5]], "relaxed_in": "r²SCAN", "before_relaxation": {"source": "a guess, made by putting other elements into a known structure and scaling its cell", "space_group": "P-62m", "cell": {"a": 7.596, "c": 3.693}, "sites": [["Zr", "3f", 0.3948, 0, 0], ["Zr", "3g", 0.7628, 0, 0.5], ["Ag", "1a", 0, 0, 0], ["As", "2d", "1/3", "2/3", 0.5]]}}, "notes_on_the_results": {"notes": ["DFT reaches this structure both by itself and after a learned potential has taken the relaxation's first steps. No distortion of lower symmetry was looked for, except any that an order of spins or orbitals brings, so the crystal may be unstable against one.", "Through its 4 As, Zr1 shares edges with 8 Zr, and corners with 16 Zr (Zr–As–Zr 70 to 140°). Through its 2 As, Zr2 shares edges with 2 Zr, and corners with 12 Zr (Zr–As–Zr 70 to 140°). That count leaves out Ag.", "No lower state came from starting with parallel or opposed spins."]}, "run_times": {"relaxation_and_ground_state": ["The learned potential PET-MAD, first guess at the structure, which DFT may not use (9 atoms): 16 s on 4 vCPUs (AMD EPYC).", "r²SCAN single point, 11 runs (9 atoms): from 12 s (250 k-points, light settings) to 36 s (250 k-points, spin-polarised, light settings) on 4 vCPUs (AMD EPYC), summing to 3.9 min.", "r²SCAN single point, 2 runs (18 atoms, spin-polarised, light settings): 23 s (5×5×5 k-mesh) and 35 s (180 k-points) on 16 vCPUs (AMD EPYC).", "r²SCAN relaxation, 2 runs (9 atoms): 22 s (128 k-points, 7 steps) and 28 s (250 k-points, 6 steps) on 4 vCPUs (AMD EPYC).", "r²SCAN single point with band energies (9 atoms, 297 k-points, bands at 132 k-points): 14 s on 16 vCPUs (AMD EPYC).", "Together these used 39 vCPU-minutes."]}}